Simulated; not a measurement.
{"formula": "RhAl", "space_group": "Pm-3m", "property": "core-level binding energy in X-ray photoemission", "of": {"line": "Rh 3d5/2"}, "method": {"name": "HSE06 without the valence electrons' spin–orbit coupling, with a core electron lifted to the Fermi level on one atom in a supercell of 32 atoms, and the valence electrons relaxed (ΔSCF)", "program": "dft", "known_error": "In our tests without moments, this calculation in HSE06 put 15 measured lines of elements past Ti too low by 0.4 to 2.8 eV, so only differences between one element's crystals should be set against measurements."}, "notes": ["The energies are the calculation's own, with no measured line to set their scale. In the supercell, the DFT code's search for a lower state of the electrons was off. Satellites, vibrations and surfaces are left out."], "values": {"binding_energy_from_the_fermi_level_eV": 305.96, "counted_from": "the Fermi level"}, "structure": {"cell": {"a": 2.978}, "sites": [["Rh", "1a", 0, 0, 0], ["Al", "1b", 0.5, 0.5, 0.5]], "relaxed_in": "r²SCAN", "starting_structure": "a calculated one from the Materials Project"}, "ground_state": {"method": "r²SCAN", "program": "dft", "energy_above_hull_meV_per_atom": 0, "magnetic_order": "none"}, "notes_on_the_results": {"notes": ["The same calculation in plain r²SCAN gives 308.01 eV. Part of that difference is the core's own, and alike in all of the element's crystals."]}, "run_times": {"this_property": ["HSE06 single point (2 atoms, 1,024 k-points): 8 s on 16 vCPUs (AMD EPYC).", "HSE06 ΔSCF core-level binding energy from a ground state and a spin-polarised core-hole run (32 atoms, 4×4×4 k-mesh): 4.8 min on 16 vCPUs (AMD EPYC).", "r²SCAN single point (2 atoms, 1,024 k-points): 2 s on 4 vCPUs (AMD EPYC).", "r²SCAN ΔSCF core-level binding energy from a ground state and a spin-polarised core-hole run (32 atoms, 4×4×4 k-mesh): 13 s on 16 vCPUs (AMD EPYC).", "Together these used 82 vCPU-minutes."]}}